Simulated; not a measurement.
{"step": "TiBr4* + SiI3* → TiBr3* + SiBrI3*", "face": "C54-TiSi₂(131)", "about": "Part of a network of reactions for the thermal atomic layer deposition of TiSi2 on itself. The slab was cut from the crystal at rev-vdW-DF2's lattice (a = 4.805, b = 8.267, c = 8.541 Å), and is 7.5 Å thick, with its lowest 50% of atoms held and Si and Ti outermost. In rev-vdW-DF2 its surface energy is 10% above that of the lowest face that was tried, (111), at chemical potentials midway between those of the film's equilibria with its two neighbouring solids. In rev-vdW-DF2's tests of this slab with Cl, CO and an adatom, a finer k-mesh than the energies' moved an energy of adsorption by up to 0.01 eV (0.8%), a wider cell (where the site was the same) by 0.008 eV (0.5%), and more held layers by 0.01 eV (0.7%), where the percentages are of those energies' mean size. By rev-vdW-DF2's static energies this ending would take up more Si even at the film's Si-poor limit, so a lone fragment here binds to a face that would probably be partly covered. The film is taken to be this form of the crystal, though it may grow in another, or be amorphous.", "method": "Plane-wave PAW DFT in our DFT code. rev-vdW-DF2 made the structures and vibrations, from starts that learned potentials proposed, and r²SCAN+rVV10, optB88-vdW and RPBE are single points on those structures. optB88-vdW is close kin to rev-vdW-DF2, so their agreement shows little, and RPBE has no dispersion, so it binds large fragments too weakly. A star marks what is adsorbed. Each fragment is alone in its cell on a clean face, where a film that grows is crowded and rough. Energies are electronic, with no zero-point energy unless they say so. The slab is Ti24Si48, with its lowest 36 atoms held, in a cell of 1.11 nm² by 25 Å, with a dipole correction. Its k-mesh is 2×2 shifted for structures and 3×3 shifted for energies, which are extrapolated from a Gaussian smearing of 0.2 eV. Each energy had a search for lower electronic states. rev-vdW-DF2's also tested for a magnet, and the other methods have spin only where it found one. Wavenumbers are with the slab held still, so by the reduced mass the stretch of a bond to one of its atoms is too low, by up to about half where that atom is much the lighter. Reactants and products are each at their lowest found, and apart, from runs that aren't among those timed here. For a metal complex that any cycle doses, a whole silane, H2, O2, O3 and N2O, that is only among the forms in which it lands from the gas. Atoms count as bonded within 1.22 times the sum of their covalent radii plus 0.1 Å, and hollows of different stacking aren't told apart.", "search": "The learned potential PET-MAD began 18 scans and 40 guesses with the bonds half made, and refined the lowest, which it also tried at 24 other places. Another learned potential climbed from 32 copies of the lowest tops. DFT tried 2 of the lowest paths, and a lower one may exist. Moves between sites and conformers are taken to be faster than the step. One calculator jumped between all these structures, which is the likely cause of any warning on its trajectory's energy.", "known_errors": ["Against 15 barriers of small molecules on Ru, Rh, Ir and NiAl, derived from measurements (three are those of functionals that match molecular beams, one of them RPBE), the mean absolute error was 0.41 eV (46% of the mean size) in rev-vdW-DF2, 0.50 (55%) in r²SCAN+rVV10, 0.35 (39%) in optB88-vdW and 0.16 (18%) in RPBE. On average rev-vdW-DF2 put the 7 from the gas 0.56 eV (77%) too low, the 5 splittings on the surface 0.29 eV (31%) too low and the 3 recombinations 0.28 eV (22%) too high. In rev-vdW-DF2, 29 differences between them of over 0.2 eV (0.87 on average) were 58% off, and 86% had the right sign. So rev-vdW-DF2 missed our pass mark (0.2 eV and 25%, with differences under 50% off and 85% right in sign). RPBE met it. Trends between faces are barely tested. No measured case had a halogen, a precursor or a large ligand, or was on Mo or a silicide.", "In all 26 whole reactions that were checked against tabulated enthalpies (of metal halides, carbonyls and RuO₄), all four methods put the way from the gaseous precursor to the film too far uphill, by a mean 1.6 to 1.9 eV a molecule (47% to 57% of the mean size). Their spread doesn't show this error, and how it's shared among the steps is unknown.", "A random 162 steps were searched again on PET-MAD alone, about three times as hard and from another seed. In rev-vdW-DF2 its top was over 0.1 eV lower (about 14% of a typical barrier) in 24, and that much higher in 11. Only 10 of the lower ones were converged saddles that lead to the products, and those were at most 0.5 eV lower.", "As a test of the program alone, VASP made r²SCAN+rVV10 single points on the same structures for 1099 steps of smaller fragments without spin. Its barriers differed from our DFT code's by a mean 0.004 eV (0.6% of their mean size), and by at most 0.03."], "outcome": "The top is a saddle that was converged on DFT's forces, with a negative curvature along its mode. DFT relaxations from its two sides gave the structures before and after it. Those could stop at 0.05 eV/Å, so either may be a shelf and no true minimum.", "top_above_the_reactants_eV": {"rev-vdW-DF2": 1.01, "r²SCAN+rVV10": 1.13, "optB88-vdW": 0.94, "RPBE": 1.26, "range": "0.32 eV, 29% of their mean size (0.19 eV without RPBE)"}, "rates": {"about": "By transition-state theory, at kT/h over the highest in free energy of the top and the two sides, with no tunnelling, diffusion or count of equivalent paths. Where two fragments meet, a constant is per site, and is to be multiplied by both coverages. The adsorbate's atoms vibrate harmonically on a rigid slab, with imaginary modes and those under 50 cm⁻¹ raised to that, which understates the entropy of what is loosely bound.", "°C": [200, 300, 400], "forward": {"rev-vdW-DF2_zero_point_change_to_the_top_eV": -0.01, "rev-vdW-DF2_prefactor_over_the_top_at_300_°C_per_s": "3.2e+12", "log10_rate_constant_per_s": {"rev-vdW-DF2": [1.8, 3.7, 5.0], "r²SCAN+rVV10": [0.5, 2.6, 4.1], "optB88-vdW": [2.5, 4.3, 5.5], "RPBE": [-0.8, 1.5, 3.1], "range": [3.3, 2.8, 2.4], "range_without_RPBE": [2.0, 1.7, 1.4]}}}, "in_rev-vdW-DF2": {"apart": {"TiBr4*": "Ti to 2 Si and 3 Ti; Br to 1 Ti (×3); Br to 1 Si and 1 Ti", "SiI3*": "I to 1 Ti (×2); Si to 1 Si and 2 Ti", "TiBr3*": "Ti to 3 Si and 2 Ti; Br to 1 Ti (×2)"}, "along_the_path": {"before": {"eV_against_the_top_on_the_structures_mesh": -0.14, "parting_Ti1–Br3_Å": 2.93, "forming_Br3–Si7_Å": 4.17, "bonded": "Ti to 2 Si and 3 Ti; Br to 1 Ti (×3); Br to 1 Si and 1 Ti; Si to 1 Si; I to 1 Ti (×2)"}, "top": {"eV_against_the_top_on_the_structures_mesh": 0.0, "parting_Ti1–Br3_Å": 3.81, "forming_Br3–Si7_Å": 3.31, "bonded": "Ti to 2 Si and 3 Ti; Br to 1 Ti (×4); Si to 1 Si; I to 1 Ti (×2)"}, "after": {"eV_against_the_top_on_the_structures_mesh": -1.15, "parting_Ti1–Br3_Å": 3.97, "forming_Br3–Si7_Å": 2.35, "bonded": "Ti to 2 Si and 3 Ti; Br to 1 Ti (×4); Si to 2 Si and 1 Ti; I to 2 Si and 1 Ti; I to 1 Ti"}}, "at_the_top": {"bonds_to_the_slab_Å": {"Ti1–Si(s)": [2.5, 2.53], "Ti1–Ti(s)": [3.02, 3.13, 3.19], "Br2–Ti(s)": [2.57], "Br3–Ti(s)": [2.64], "Br4–Ti(s)": [2.8], "Br5–Ti(s)": [2.52], "Si7–Si(s)": [2.5], "I8–Ti(s)": [2.91], "I9–Ti(s)": [2.77]}, "own_bonds_Å": {"Ti1–Br2": 2.5, "Ti1–Br4": 2.49, "Ti1–Br5": 2.58, "I6–Si7": 2.54, "Si7–I8": 2.69, "Si7–I9": 2.75}, "bader_charge_e": -1.31, "bader_charges_e": {"Ti1": 1.36, "Br2": -0.57, "Br3": -0.56, "Br4": -0.57, "Br5": -0.57, "I6": -0.37, "Si7": 0.7, "I8": -0.35, "I9": -0.38}, "work_function_eV": {"clean": 4.38, "with_it": 4.83}, "d_band_centre_of_the_bonded_atoms_when_clean_eV": 1.09, "largest_move_of_a_slab_atom_Å": 0.31, "wavenumbers_cm-1": "47i 18 29 34 40 46 48 54 56 70 73 75 79 84 86 97 99 126 130 138 154 201 210 218 255 288 320", "structure_Å": "Ti1 0.00 0.00 1.66; Br2 -2.35 -0.15 2.51; Br3 -1.10 -3.63 2.01; Br4 2.25 -0.92 2.23; Br5 0.70 2.33 2.51; I6 -2.55 -6.17 4.60; Si7 -3.72 -5.61 2.42; I8 -5.49 -7.62 2.24; I9 -5.66 -3.69 2.71; Si(s) -0.49 0.67 -0.70; Ti(s) 2.02 -0.51 -0.53; Ti(s) -2.57 -0.69 0.00; Ti(s) 1.04 2.53 0.02; Si(s) -0.15 -1.76 -0.15; Ti(s) -1.63 -3.74 -0.58; Si(s) -3.71 -5.16 -0.05; Ti(s) -5.32 -7.03 -0.61; Ti(s) -6.22 -4.00 0.01"}}, "notes": ["SiBrI3* has no energy, as it relaxed to SiBrI2* + I*.", "Past the top further bonds part, to give TiBr3* + SiBrI* + 2 I*, so the path doesn't end at the equation's products, and any backward rate follows only from detailed balance."], "run_times": ["a search for a fragment's poses with the learned potential PET-MAD (77 atoms): 963 s on 16 vCPUs (AMD EPYC).", "a search for a step's saddles with the learned potential PET-MAD (81 atoms): 2,384 s on 16 vCPUs (Intel Xeon).", "rev-vdW-DF2 search for a saddle and its ends in our DFT code, with the learned potential PET-MAD choosing the steps (81 atoms): 463 s on 16 vCPUs (AMD EPYC).", "rev-vdW-DF2 relaxation of a slab in our DFT code (72 atoms): 31 s on 16 vCPUs (AMD EPYC).", "rev-vdW-DF2 single point on a slab in our DFT code, with a search for lower electronic states, 3 runs (72 to 81 atoms): 14 to 541 s each on 16 vCPUs (AMD EPYC, Intel Xeon).", "r²SCAN+rVV10 single point on a slab in our DFT code, with a search for lower electronic states, 2 runs (72 to 81 atoms): 104 to 198 s each on 16 vCPUs (AMD EPYC, Intel Xeon).", "optB88-vdW single point on a slab in our DFT code, with a search for lower electronic states, 2 runs (72 to 81 atoms): 31 to 73 s each on 16 vCPUs (AMD EPYC, Intel Xeon).", "RPBE single point on a slab in our DFT code, with a search for lower electronic states, 2 runs (72 to 81 atoms): 37 to 40 s each on 16 vCPUs (Intel Xeon).", "searches for saddles and their ends with a learned potential, and not DFT (81 atoms): 51 s on one shared H100.", "rev-vdW-DF2 force constants of an adsorbate by finite differences in our DFT code, 2 runs (81 atoms): 373 to 458 s each on 16 vCPUs (Intel Xeon)."]}